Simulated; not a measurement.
{"formula": "RhAsO4", "space_group": "Cmmm", "property": "plasma frequency and Fermi velocity", "method": {"name": "r²SCAN", "program": "The DFT code and BoltzTraP2 26.3.1", "known_error": "In our tests on 28 metals, its plasma frequencies missed the measured ones by 13% in the median and were mostly too high, most of all in the magnets Fe and FeSn, at 1.7 and 2.6 times the measured."}, "notes": ["The sums over the Fermi surface are at 300 K, without spin–orbit coupling. The plasma frequency is Drude's, unscreened. All electrons are taken to have one mean free path λ, which isn't calculated. Correlations that make electrons heavier are left out."], "caution": "Some of these results are doubtful; see the notes after them.", "structure": {"cell": {"a": 6.212, "b": 6.402, "c": 2.991}, "sites": [["Rh", "2a", 0, 0, 0], ["As", "2c", 0.5, 0, 0.5], ["O", "4h", 0.2116, 0, 0.5], ["O", "4i", 0, 0.3163, 0]], "relaxed_in": "r²SCAN", "starting_structure": "a calculated one from the Materials Project"}, "values": {"plasma_frequency_eV": 1.1, "rms_fermi_velocity_1e5_m_per_s": 2.47, "resistivity_times_mean_free_path_1e-16_ohm_m2": 116, "lowest_plasma_frequency_eV": 0.95, "highest_plasma_frequency_eV": 1.22, "resistivity_times_mean_free_path_along_best_axis_1e-16_ohm_m2": 98.8, "resistivity_times_mean_free_path_along_worst_axis_1e-16_ohm_m2": 144}, "ground_state": {"method": "r²SCAN", "program": "dft", "energy_above_hull_meV_per_atom": 36, "magnetic_order": "none"}, "notes_on_the_results": {"notes": ["The plasma frequency is 1.22 eV along b, 1.12 along c and 0.95 along a, with a root mean square of 1.10. On their own k-mesh, these sums have 0.075 states per eV and atom at the Fermi level.", "The resistivity times λ is 98.8 × 10⁻¹⁶ Ω m² along b, 113 along c and 144 along a, with a harmonic mean of 116.", "These figures aren't quite converged: between the two densest k-meshes that were used, the lowest, the middle and the highest plasma frequency differ by 0.03, 0.06 and 0.07 eV, and their root mean square by 5%.", "A check of the slopes at some points suggests that the interpolation makes the plasma frequency about 5% too low.", "In this method it has few carriers, whose number rests on a slight overlap of the bands, so these figures are only rough.", "The remaining notes are on the crystal's structure and ground state.", "The crystal lies 36 meV per atom above another structure of this formula, one from our own calculations in space group Fdd2.", "The ground state's bands, in r²SCAN, touch or overlap only slightly, and that functional can close a real gap."]}, "run_times": {"this_property": ["r²SCAN single point with band energies, 5 runs (6 atoms, 792 k-points): from 7 s to 10 s (both of those: bands at 320 k-points) on 4 vCPUs (AMD EPYC), summing to 46 s.", "r²SCAN single point with band energies, 7 runs (6 atoms, 792 k-points): from 5 s (bands at 540 k-points) to 21 s (bands at 3,395 k-points) on 16 vCPUs, summing to 69 s.", "BoltzTraP2, band interpolation and Boltzmann transport, 3 runs (6 atoms, 2 bands): from 4 s (215 irreducible k-points) to 9 s (1,402 irreducible k-points) on 4 vCPUs (AMD EPYC), summing to 17 s.", "BoltzTraP2, band interpolation and Boltzmann transport, 2 runs (6 atoms, 2 bands): 42 s (3,743 irreducible k-points) and 6.3 min (10,186 irreducible k-points) on 32 vCPUs (Intel Xeon).", "Together these used 4.1 vCPU-hours."]}}